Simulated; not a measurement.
{"formula": "SrBiO3", "space_group": "C2/c", "property": "point defect", "of": {"defect": "interstitial H"}, "method": {"name": "DD-RSH-CAM supercell at one k-point, with the atoms held where r²SCAN left them after a search in PBEsol, and corrected for its size", "program": "VASP 6.6.1, with our DFT code for the band gap and the permittivities, and pydefect 0.10.1 for the correction"}, "notes": ["Charges from +1 to −1 were calculated, in a supercell of 60 atoms whose images lie 10.3 Å apart. There, at one mean-value k-point, away from Γ, VASP relaxed twelve defect structures with PBEsol, and then, with r²SCAN, the best at each charge that the defect held. A relaxation stops, often at its first step in the second functional, once it is predicted to gain under 4 meV more in the first or 8 meV in the second, and that gain is counted. One that runs out of steps may have up to 50 meV left. The size correction (after Kumagai and Oba) uses a static permittivity of 23 to 31 by axis.", "Only its likeliest places were calculated, so a lower one may have been missed. Only the nearest neighbours are listed, so longer bonds may be left out.", "In our tests on nine oxides of Zn, Cd or main-group metals, DD-RSH-CAM's gap was always wider than the measured one, by 0.7 eV on average. So this gap may be too wide, and levels may lie nearer one edge or both than is given."], "caution": "Some of these results are doubtful; see the notes after them.", "structure": {"cell": {"a": 10.582, "b": 6.047, "c": 10.328, "beta": 109.21}, "sites": [["Sr", "8f", 0.1371, 0.2038, 0.6311], ["Bi", "4c", 0.25, 0.25, 0], ["Bi", "4e", 0, 0.276, 0.25], ["O", "8f", 0.0786, 0.2313, 0.0647], ["O", "8f", 0.1523, 0.4587, 0.8309], ["O", "8f", 0.1759, 0.027, 0.3736]], "relaxed_in": "r²SCAN", "starting_structure": "a calculated one from the Alexandria database"}, "values": {"host_band_gap_eV": 1.74, "stable_charges": null, "transition_levels": [{"charges": "+1/-1", "above_valence_band_eV": null, "below_conduction_band_eV": null}]}, "ground_state": {"method": "r²SCAN", "program": "our DFT code", "energy_above_hull_meV_per_atom": 14, "magnetic_order": "none"}, "notes_on_the_results": {"notes": ["VASP then ran DD-RSH-CAM on two of the defect's structures and on the perfect cell, with the atoms held. Those are the states that were stable in r²SCAN or might become so, and the hybrid hasn't tested any other charge. The valence-band top is the perfect cell's highest level, moved by r²SCAN's step from its k-point to the true top, and the gap of 1.7 eV is DD-RSH-CAM's by our DFT code. These values leave out spin–orbit coupling, which narrows the ground state's gap by 0.07 eV. DD-RSH-CAM's share of exact exchange falls from 100% at short range to 15% at long range, which is the inverse of the crystal's electronic permittivity, and is half way between at 0.4 Å.", "As the Fermi level rises through the gap, the defect's charge seems to go from +1 to −1. (+1/−1) isn't settled: at a charge of 0, not every starting structure settled in the search for a distortion that traps its electron. Whatever that state's energy, the charges +1 and −1 cross 1.13 eV above the valence-band top and 0.61 eV below the conduction-band bottom, so the donor level is at least that deep. The charge of −1 may not be stable at all, since the state at a charge of 0 may lie lower.", "Counting from the valence-band top, the study from r²SCAN's energies, in HSE06's gap of 1.4 eV, has (+1/−1) unsettled at 1.09 eV.", "At a charge of +1, it has 1 O at 1.02 Å. At a charge of −1, it has 1 O at 1.01 Å, and one O atom has moved 1.0 Å towards it.", "Not every starting structure settled in the search for a distortion that traps an electron at a charge of +1, so a lower state at a charge of 0 may have been missed.", "The remaining notes are on the crystal's structure and ground state.", "The crystal lies 14 meV per atom above another structure of this formula, a measured one (COD 1008815) in space group P2_1/c.", "At its size, the gap in r²SCAN is typically 20 to 40% too narrow, by our tests, and can be under half the real one."], "on_the_method": {"known_error": "This sort of defect wasn't checked systematically, but donors' levels deeper than 0.1 eV were 0.4 eV from measured ones on average, and anion vacancies' 0.2 eV."}}, "run_times": {"this_property": ["Our DFT code, r²SCAN DFPT permittivity and Born charges with their ground state (20 atoms, 72 k-points, further k-points of its own for the field's response): 3.5 min on 16 vCPUs (Intel Xeon).", "Our DFT code, RPA@r²SCAN dielectric matrix at one q-point with its ground state (20 atoms, 3 k-points, 1,302 empty bands, 150 eV screening cutoff): 31 s on 16 vCPUs (AMD EPYC).", "Our DFT code, DD-RSH-CAM single point (20 atoms, 64 k-points): 4.1 min on 16 vCPUs (AMD EPYC).", "Our DFT code, DD-RSH-CAM's screened stand-in single point with band energies (20 atoms, 64 k-points, bands at 2 k-points): 4.5 min on 16 vCPUs (Intel Xeon).", "Our DFT code, r²SCAN single point (20 atoms, 32 k-points): 10 s on 4 vCPUs (AMD EPYC).", "Our DFT code, HSE06 single point with band energies (20 atoms, 64 k-points, bands at 2 k-points): 3.6 min on 16 vCPUs (Intel Xeon).", "Our DFT code, r²SCAN single point with band energies (20 atoms, 64 k-points, bands at 4 k-points): 13 s on 4 vCPUs (AMD EPYC).", "Our DFT code, r²SCAN DFPT Γ-point phonons, permittivity and Born charges with their ground state (20 atoms, 72 k-points, further k-points of its own for the field's response): 2.0 min on 16 vCPUs (AMD EPYC).", "pydefect, finite-size charge corrections, 14 runs: 2 to 3 s each on 4 vCPUs, summing to 31 s.", "Its runs, timed or not, include those on the perfect crystal, and the semilocal search for the defect's structures."]}}